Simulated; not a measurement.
{"formula": "La6Pt2Sn", "space_group": "Immm", "property": "electric field gradients and quadrupole couplings", "method": {"name": "r²SCAN", "program": "dft", "known_error": "These runs use's own PAW data, which differ from the ground state's."}, "notes": ["The gradients are for atoms at rest. Vzz is the tensor's principal value of largest size. A coupling is the size of eQVzz/h, for the isotope's tabulated quadrupole moment Q (Stone, IAEA, INDC(NDS)-0833, 2021). A site's number counts its element's sites in the structure's order.", "Spin–orbit coupling is left out, which can move the gradients at and beside Pt and Sn. In our tests it moved some heavy elements' by next to nothing, and Bi's in Bi₂Se₃ by over half."], "caution": "Some of these results are doubtful; see the notes after them.", "values": {"sites": {"La1": {"Vzz_1e21_V_per_m2": 11.1, "asymmetry": 0.49, "isotope": "139La", "quadrupole_coupling_size_MHz": 55.3, "highest_NQR_line_MHz": 11.6}, "La2": {"Vzz_1e21_V_per_m2": -5.89, "asymmetry": 0.16, "isotope": "139La", "quadrupole_coupling_size_MHz": 29.4, "highest_NQR_line_MHz": 6.28}, "La3": {"Vzz_1e21_V_per_m2": -12.9, "asymmetry": 0.06, "isotope": "139La", "quadrupole_coupling_size_MHz": 64.1, "highest_NQR_line_MHz": 13.7}, "Pt1": {"Vzz_1e21_V_per_m2": -16.0, "asymmetry": 0.9, "Vzz_axis": "along a"}, "Pt2": {"Vzz_1e21_V_per_m2": -39.9, "asymmetry": 0.28, "Vzz_axis": "along b"}, "Sn1": {"Vzz_1e21_V_per_m2": -9.51, "asymmetry": 0.8}, "Sn2": {"Vzz_1e21_V_per_m2": -3.03, "asymmetry": 0.46}}}, "structure": {"cell": {"a": 9.626, "b": 10.706, "c": 11.034}, "sites": [["La", "8l", 0, 0.2983, 0.2233], ["La", "8m", 0.1947, 0, 0.1706], ["La", "8n", 0.2939, 0.322, 0], ["Pt", "4g", 0, 0.1485, 0], ["Pt", "4i", 0, 0, 0.3675], ["Sn", "2b", 0, 0.5, 0.5], ["Sn", "2d", 0.5, 0, 0.5]], "relaxed_in": "r²SCAN", "starting_structure": "a guess, made by putting other elements into a known structure and scaling its cell"}, "ground_state": {"method": "r²SCAN", "program": "dft", "energy_above_hull_meV_per_atom": 85, "magnetic_order": "none"}, "notes_on_the_results": {"notes": ["By Löwdin's projections in the DFT code, Pt1's d orbitals hold 8.93 electrons, and dxy + dx²−y² − (dxz + dyz)/2 − dz² is −0.01, with z along the axis of Vzz; Pt2's d orbitals hold 8.92 electrons, and dxy + dx²−y² − (dxz + dyz)/2 − dz² is −0.02, with z along the axis of Vzz. These counts move charge from anions to cations, so they compare only between sites with like neighbours, and to about 0.03 electron. A positive imbalance makes Vzz more positive, but uneven p orbitals, which aren't counted, often outweigh it.", "The gradient at Pt1 and Pt2 is what is left of large parts that cancel.", "At La1, La2, La3, Sn1 and Sn2, a coarser mesh of k-points may change the gradient by up to a quarter, or by 0.04 × 10²¹ V/m² where it is small.", "We haven't compared a gradient at Pt1 and Pt2 with measurement, so the known error doesn't cover it.", "Where the asymmetry is near 1, Vzz's sign and axis say little.", "The remaining notes are on the crystal's structure and ground state.", "Started from a learned potential's guess instead, DFT relaxes the crystal into another form, with space group Immm and 31.70 Å³ per atom, which is 3 meV per atom lower."]}, "run_times": {"this_property": ["r²SCAN single point with electric field gradients (18 atoms, 7×7×7 k-mesh): 3.1 min on 4 vCPUs (Intel Xeon).", "r²SCAN single point with electric field gradients on a coarser k-mesh as a check (18 atoms, 192 k-points): 4.0 min on 4 vCPUs (Intel Xeon).", "r²SCAN single point (18 atoms, 192 k-points): 33 s on 16 vCPUs (AMD EPYC).", "Together these used 37 vCPU-minutes."]}}